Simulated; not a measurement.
{"formula": "MnPd6Cu5", "space_group": "Cmmm", "property": "magnetic moments under pressure", "method": {"name": "r²SCAN, from cells of slightly less and more volume with the shape and atoms relaxed, at 0 K", "program": "dft", "known_error": "In our tests of r²SCAN on three strongly magnetic metals, the net moment's fall with pressure was within 12% of the measured one in two of them, but three times too small in YFe₂, and in 29 crystals whose d ln m/d ln V was 1 or more, another meta-GGA found no magnetic order in half, and typically differed by a factor of two in the rest."}, "notes": ["The remaining notes are on the crystal's structure and ground state.", "r²SCAN can give a metal moments that are too large, or that the real one lacks, and can choose the wrong order."], "structure": {"cell": {"a": 4.237, "b": 12.702, "c": 6.01}, "sites": [["Mn", "2a", 0, 0, 0], ["Pd", "4l", 0, 0.5, 0.2538], ["Pd", "8n", 0, 0.1685, 0.2524], ["Cu", "2d", 0, 0, 0.5], ["Cu", "4i", 0, 0.3334, 0], ["Cu", "4j", 0, 0.3347, 0.5]], "relaxed_in": "r²SCAN", "starting_structure": "a calculated one from the Open Quantum Materials Database"}, "values": {"log_moment_slope_with_log_volume": 0.25, "hydrostatic_bulk_modulus_GPa": 167}, "ground_state": {"method": "r²SCAN", "program": "dft", "energy_above_hull_meV_per_atom": 0, "magnetic_order": "antiferromagnetic"}, "notes_on_the_results": {"notes": ["With 2% less and more volume (steps of 0.02 in ln V), and the shape and atoms relaxed, in the same magnetic order, the pressure changes by +3.51 and −3.16 GPa, which is a bulk modulus of 167 GPa. Each 1% of volume changes a by 0.33%, b by 0.33% and c by 0.34%.", "The integral of the spin density's size, which is 0.41 μB per atom, changes by −0.51% when squeezed and by +0.49% when stretched, so d ln m/d ln V is 0.25."]}, "run_times": {"this_property": ["r²SCAN relaxation in a fixed cell, 8 runs (24 atoms, 288 k-points, spin-polarised): from 50 s (1 step) to 2.9 min (3 steps) on 16 vCPUs, summing to 13 min."]}}